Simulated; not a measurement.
{"formula": "Be2C", "space_group": "Fm-3m", "property": "dielectric response", "method": {"name": "r²SCAN perturbation theory, at 0 K", "program": "dft", "known_error": "In our tests against measurements, in r²SCAN, electronic permittivities of main-group and closed-shell compounds were typically 4% too high (65 crystals), and static ones under 20 were 4% off (85, mostly measured at room temperature)."}, "notes": ["The indices and the reflectance, at normal incidence, hold well below the gap and above the vibrations, and the polarisability is by Clausius and Mossotti's relation.", "The listed frequencies are harmonic, at Γ and transverse, with each degenerate set given once. Stability away from Γ wasn't calculated.", "The remaining notes are on the crystal's structure and ground state.", "The gap in r²SCAN is typically 20 to 30% too narrow, by our tests."], "caution": "Some of these results are doubtful; see the notes after them.", "values": {"static_permittivity": 14.5, "electronic_permittivity": 6.56, "ionic_permittivity": 7.94, "refractive_index": 2.56, "principal_refractive_indices": [2.562, 2.562, 2.562], "birefringence": 0.0, "reflectance_below_the_gap": 0.192, "electronic_polarisability_Å3_per_formula_unit": 3.13, "static_permittivity_tensor": [[14.5, 0, 0], [0, 14.5, 0], [0, 0, 14.5]], "electronic_permittivity_tensor": [[6.56, 0, 0], [0, 6.56, 0], [0, 0, 6.56]], "born_charges_e": [{"site": "Be", "mean": 1.55}, {"site": "C", "mean": -3.11}], "infrared_active_frequencies_cm-1": [642], "permittivity_that_each_adds": [7.94], "other_optical_frequencies_cm-1": [710], "highest_polar_longitudinal_frequency_cm-1": 954}, "measured": ["Measured: refractive index 2.635."], "structure": {"cell": {"a": 4.321}, "sites": [["Be", "8c", 0.25, 0.25, 0.25], ["C", "4a", 0, 0, 0]], "relaxed_in": "r²SCAN", "starting_structure": "a measured one from the Crystallography Open Database"}, "ground_state": {"method": "r²SCAN", "program": "dft", "energy_above_hull_meV_per_atom": 0, "magnetic_order": "none"}, "notes_on_the_results": {"notes": ["The k-mesh may be coarse for the vibrations. It wasn't refined further, since a small error in their forces would change the static permittivity by under 4%.", "The ions' part of the static permittivity comes from the vibration at 642 cm⁻¹, whose kinetic energy is 60% C and 40% Be.", "The lowest optical vibration's kinetic energy is 60% C and 40% Be, and the highest one's 100% Be.", "The structure's symmetry forbids piezoelectricity."]}, "run_times": {"this_property": ["r²SCAN DFPT Γ-point phonons, permittivity and Born charges with their ground state (3 atoms, 432 k-points, further k-points of its own for the field's response): 6 s on 4 vCPUs (AMD EPYC)."]}}